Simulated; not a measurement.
{"formula": "YNi4Sn", "space_group": "F-43m", "property": "electric field gradients and quadrupole couplings", "method": {"name": "r²SCAN", "program": "our DFT code", "known_error": "In our tests on 74 crystals, 83 quadrupole couplings of various elements lay typically 10% from the measured ones, and within 25% four times in five, though small ones can be far off."}, "notes": ["The gradients are for atoms at rest. Vzz is the tensor's principal value of largest size. A coupling is the size of eQVzz/h, for the isotope's tabulated quadrupole moment Q (Stone, IAEA, INDC(NDS)-0833, 2021).", "Spin–orbit coupling is left out, which can move the gradients at and beside Sn. In our tests it moved some heavy elements' by next to nothing, and Bi's in Bi₂Se₃ by over half.", "The gradient at Ni is less sure than the known error says. In our repeats of gradients over 0.3 × 10²¹ V/m² that passed our other checks, our DFT code's and VASP's sizes differed by over a quarter at 17 of 48 sites of Ni and 12 of 44 of Ir, against 4% of all others."], "caution": "The crystal's structure or ground state is in some doubt; see the notes after the results.", "values": {"sites": {"Y": {"Vzz_1e21_V_per_m2": 0.0}, "Ni": {"Vzz_1e21_V_per_m2": -4.65, "asymmetry": 0.0, "Vzz_axis": "along ⟨111⟩", "isotope": "61Ni", "quadrupole_coupling_size_MHz": 18.2, "highest_NQR_line_MHz": 9.11}, "Sn": {"Vzz_1e21_V_per_m2": 0.0}}}, "structure": {"cell": {"a": 6.997}, "sites": [["Y", "4a", 0, 0, 0], ["Ni", "16e", 0.6242, 0.6242, 0.6242], ["Sn", "4c", 0.25, 0.25, 0.25]], "relaxed_in": "r²SCAN", "starting_structure": "a calculated one from the Open Quantum Materials Database"}, "ground_state": {"method": "r²SCAN", "program": "our DFT code", "energy_above_hull_meV_per_atom": 49, "magnetic_order": "none"}, "notes_on_the_results": {"notes": ["Among the atoms of Ni, Vzz lies along 4 different directions.", "By Löwdin's projections, Ni's d orbitals hold 8.88 electrons, and dxy + dx²−y² − (dxz + dyz)/2 − dz² is +0.07, with z along the axis of Vzz. These counts move charge from anions to cations, so they compare only between sites with like neighbours, and to about 0.03 electron. A positive imbalance makes Vzz more positive, but uneven p orbitals, which aren't counted, often outweigh it.", "The remaining notes are on the crystal's structure and ground state.", "Another structure of this formula, one built by analogy with a form of YNi₄Si, in space group Cmmm, lies 30 meV per atom below the crystal."]}, "run_times": {"this_property": ["Our DFT code, r²SCAN single point with electric field gradients, 2 runs (6 atoms): 12 s (13×13×13 k-mesh) and 21 s (17×17×17 k-mesh) on 4 vCPUs (AMD EPYC).", "Our DFT code, r²SCAN single point (6 atoms, 1,024 k-points): 9 s on 4 vCPUs (AMD EPYC).", "Together these used 2.8 vCPU-minutes."]}}